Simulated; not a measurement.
{"formula": "CaCr2O4", "space_group": "Pnma", "property": "dielectric response", "method": {"name": "r²SCAN+U (U = 1 eV on Cr) finite displacements for the vibrations and the Born charges, by forces and Berry phases, and HSE06 perturbation theory for the electronic permittivity, at 0 K, in its magnetic order and averaged over that order's domains", "program": "dft", "known_error": "In our tests of this method on magnetic insulators in which HSE06 gave a value, most of them with a U, the electronic permittivity was typically 5% from the measured one (12 crystals, whose mean errors reached 10%), and the static one typically 7% (15, many measured at room temperature, whose mean errors reached 21%)."}, "notes": ["The indices and the reflectance, at normal incidence, hold well below the gap and above the vibrations, and the polarisability is by Clausius and Mossotti's relation. A single permittivity is a mean over directions, and the single index and the reflectance follow from the mean electronic permittivity. The principal indices are listed lowest first, and the birefringence is their spread.", "Tensors have x along a and y in the plane of a and b, and a Born tensor is that of the atom at its site's listed position, with a row for each direction of the field. An element's sites are numbered in the structure's order.", "The listed frequencies are harmonic, at Γ and transverse, with each degenerate set given once. Stability away from Γ wasn't calculated.", "The remaining notes are on the crystal's structure and ground state.", "In our tests on oxides, the gap in r²SCAN with a U missed measured ones by 0.5 eV on average, and was about as often too wide as too narrow.", "r²SCAN+U can choose the wrong magnetic order, or give one to a crystal that really has none."], "caution": "Some of these results are doubtful; see the notes after them.", "values": {"static_permittivity": 10.9, "electronic_permittivity": 4.59, "ionic_permittivity": 6.34, "refractive_index": 2.14, "principal_refractive_indices": [2.089, 2.148, 2.187], "birefringence": 0.098, "reflectance_below_the_gap": 0.132, "electronic_polarisability_Å3_per_formula_unit": 9.33, "static_permittivity_tensor": [[10.7, 0, 0], [0, 11.0, 0], [0, 0, 11.1]], "electronic_permittivity_tensor": [[4.36, 0, 0], [0, 4.78, 0], [0, 0, 4.61]], "born_charges_e": [{"site": "Ca", "mean": 2.6, "tensor": [[2.86, 0, 0], [0, 2.29, 0], [0.1, 0, 2.67]]}, {"site": "Cr1", "mean": 3.07, "tensor": [[2.43, 0, -0.25], [0, 3.41, 0], [-0.1, 0, 3.36]]}, {"site": "Cr2", "mean": 3.01, "tensor": [[2.83, 0, -0.51], [0, 3.47, 0], [-0.38, 0, 2.74]]}, {"site": "O1", "mean": -2.18, "tensor": [[-1.94, 0, -0.01], [0, -2.41, 0], [0.05, 0, -2.19]]}, {"site": "O2", "mean": -2.18, "tensor": [[-2.69, 0, -0.1], [0, -2.29, 0], [-0.06, 0, -1.56]]}, {"site": "O3", "mean": -2.16, "tensor": [[-1.95, 0, -0.04], [0, -2.35, 0], [-0.08, 0, -2.18]]}, {"site": "O4", "mean": -2.17, "tensor": [[-1.55, 0, 0.4], [0, -2.11, 0], [0.56, 0, -2.83]]}], "infrared_active_frequencies_cm-1": [133, 138, 164, 176, 199, 201, 242, 246, 286, 288, 309, 330, 330, 350, 385, 429, 436, 455, 472, 476, 479, 494, 505, 505, 522, 530, 600, 606, 624, 649, 665, 672], "permittivity_that_each_adds": [0.0, 0.01, 0.01, 0.03, 0.0, 0.19, 0.02, 0.01, 0.62, 0.81, 0.0, 0.1, 0.05, 0.03, 0.02, 0.46, 0.17, 0.23, 0.72, 0.78, 0.01, 0.39, 0.66, 0.17, 0.59, 0.24, 0.0, 0.0, 0.0, 0.0, 0.0, 0.03], "other_optical_frequencies_cm-1": [133, 134, 138, 161, 173, 189, 194, 199, 206, 210, 227, 228, 235, 241, 246, 302, 304, 308, 323, 341, 355, 381, 390, 438, 442, 442, 444, 449, 455, 466, 469, 476, 477, 485, 486, 488, 494, 495, 504, 511, 511, 522, 538, 554, 595, 611, 633, 680, 699], "highest_polar_longitudinal_frequency_cm-1": 728}, "structure": {"cell": {"a": 9.091, "b": 2.967, "c": 10.64}, "sites": [["Ca", "4c", 0.2404, 0.25, 0.1594], ["Cr", "4c", 0.0596, 0.25, 0.3871], ["Cr", "4c", 0.0836, 0.25, 0.8991], ["O", "4c", 0.0827, 0.25, 0.573], ["O", "4c", 0.2977, 0.25, 0.839], ["O", "4c", 0.3833, 0.25, 0.525], ["O", "4c", 0.4726, 0.25, 0.2852]], "relaxed_in": "r²SCAN+U (U = 1 eV on Cr)", "starting_structure": "a measured one from the Crystallography Open Database"}, "ground_state": {"method": "r²SCAN+U", "program": "dft", "energy_above_hull_meV_per_atom": 0, "magnetic_order": "antiferromagnetic"}, "notes_on_the_results": {"notes": ["Perturbation theory here doesn't take r²SCAN with spin, so the electronic permittivity is HSE06's, on the same structure. The field's k-mesh was a little too coarse. So HSE06's response is corrected by half of the change that PBEsol+U shows from that mesh to a converged one, since HSE06's electronic permittivity changed by about that share in our tests. Uncorrected, the mean electronic permittivity is 4.56.", "Of the 6.34 that the ions add to the mean permittivity, 0.81 comes from the vibration at 288 cm⁻¹ (kinetic energy 64% Ca, 18% O and 18% Cr), 0.78 from that at 476 cm⁻¹ (87% O and 11% Cr) and 0.72 from that at 472 cm⁻¹ (72% O and 28% Cr). The lowest vibration that adds 0.1 or more is at 201 cm⁻¹ (70% Ca and 24% Cr), and adds 0.19. The polar vibrations' mean frequency, weighted by what each adds and taken over inverse squares, is 381 cm⁻¹.", "The lowest optical vibration's kinetic energy is 71% Cr and 29% O, and the highest one's 86% O and 11% Cr.", "The structure's symmetry forbids piezoelectricity.", "A comparison in PBEsol, with a U of 2.8 eV on Cr, on the crystal relaxed again, gave no result. One of its runs stopped before its end. That relaxation, and any run in PBEsol with phonons or Berry phases, count in this record's times, but not in its values."]}, "run_times": {"this_property": ["r²SCAN+U finite-difference Γ-point phonons with their ground state (56 atoms, 24 k-points, spin-polarised): 2.5 h on 16 vCPUs (AMD EPYC).", "r²SCAN+U single point with Berry-phase polarisation, 43 runs (56 atoms, 36 k-points, spin-polarised): 6.1 to 21 min each on 16 vCPUs (AMD EPYC), summing to 7.5 h.", "HSE06 single point (56 atoms, 6 k-points, spin-polarised): 2.0 min on 16 vCPUs (AMD EPYC).", "HSE06 DFPT permittivity and Born charges with their ground state (56 atoms, 6 k-points, spin-polarised): 65 min on 32 vCPUs (AMD EPYC).", "PBEsol+U single point, 3 runs (56 atoms, spin-polarised): from 19 s (24 k-points) to 52 s (72 k-points) on 16 vCPUs (AMD EPYC), summing to 1.8 min.", "PBEsol+U single point with band energies, 6 runs (56 atoms, spin-polarised): from 48 s (64 k-points, bands at 9 k-points) to 2.4 min (72 k-points, bands at 69 k-points) on 16 vCPUs (AMD EPYC), summing to 8.8 min.", "PBEsol+U DFPT permittivity and Born charges with their ground state (56 atoms, 6 k-points, spin-polarised): 6.5 min on 16 vCPUs (AMD EPYC).", "PBEsol+U DFPT permittivity and Born charges with their ground state (56 atoms, 36 k-points, 96-point k-mesh for the field's response in a reduced basis, spin-polarised): 19 min on 32 vCPUs (AMD EPYC).", "PBEsol+U relaxation (56 atoms, 24 k-points, spin-polarised, 5 steps): 46 s on 16 vCPUs (Intel Xeon).", "PBEsol+U DFPT Γ-point phonons, permittivity and Born charges with their ground state, unfinished (56 atoms, 36 k-points, spin-polarised): 5.0 h on 16 vCPUs (AMD EPYC).", "Together these used 290 vCPU-hours."]}}